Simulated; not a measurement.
{"formula": "RbGeAs", "space_group": "R3m", "property": "relaxed structure and formation energy", "method": {"name": "r²SCAN+rVV10", "program": "dft"}, "notes": ["A learned potential took the relaxation's first steps, and DFT finished it. No distortion of lower symmetry was looked for, except any that an order of spins or orbitals brings, so the crystal may be unstable against one.", "The hull is built from a list of measured and predicted phases of these elements, in the same method. Most of those were relaxed by a learned potential and then loosely by DFT, which in a few left the potential's cell as it was.", "The formation energy is relative to bcc Rb, diamond Ge and grey As.", "Our list of phases has no other structure of this formula, so none was compared."], "caution": "Some of these results are doubtful; see the notes after them.", "structure": {"cell": {"a": 3.906, "c": 19.409}, "sites": [["Rb", "3a", 0, 0, 0], ["Ge", "3a", 0, 0, 0.4737], ["As", "3a", 0, 0, 0.2014]], "relaxed_in": "r²SCAN+rVV10", "before_relaxation": {"source": "a calculated one from the Alexandria database", "space_group": "R3m", "cell": {"a": 3.988, "c": 19.661}, "sites": [["Rb", "3a", 0, 0, 0], ["Ge", "3a", 0, 0, 0.4744], ["As", "3a", 0, 0, 0.2021]]}}, "values": {"formation_energy_eV_per_atom": -0.375, "energy_above_hull_meV_per_atom": 58, "cohesive_energy_eV_per_atom": 3.03, "band_gap_eV": 0.46, "gap_is_direct": false, "least_direct_gap_eV": 0.53, "density_g_per_cm3": 4.53, "volume_Å3_per_atom": 28.49, "magnetic_order": "none", "dimensions_of_bonding": 3, "is_polar": true, "nearest_neighbours_Å": {"Ge–As": 2.55, "Rb–As": 3.41}, "neighbours": {"Rb": "3 As at 3.41 Å [RbAs₃, with angles of 70°; 1 more As at 3.91 Å]", "Ge": "3 As at 2.55 Å [GeAs₃ trigonal pyramid]", "As": "3 Ge at 2.55 Å and 3 Rb at 3.41 Å [AsGe₃Rb₃ octahedron, angles 70 to 100°]"}, "shortest_distances_of_other_pairs_Å": {"Rb–Ge": 3.54, "Rb–Rb": 3.91, "Ge–Ge": 3.91}, "lowest_mixture_of_other_formulas": [{"formula": "Rb2GeAs2", "space_group": "Ibam", "share_of_atoms": 0.833, "formation_energy_eV_per_atom": -0.52, "structure_is_by_analogy": true}, {"formula": "Ge", "share_of_atoms": 0.167}], "energy_above_that_mixture_meV_per_atom": 58}, "notes_on_the_results": {"notes": ["With a gap as narrow as this crystal's, r²SCAN+rVV10 can put the wrong valley lowest, as it does in Ge.", "Through its 3 As, Ge shares corners with 6 Ge (Ge–As–Ge 100°). That count leaves out Rb.", "The strongest bonds, judged by their lengths, form a three-dimensional network only if contacts that aren't among the listed neighbours are counted too, of which the shortest is Rb–Ge at 3.54 Å.", "No moments survive from a start with parallel spins.", "The band gap is indirect, from a point near k = (0.02, 0.05, 1.48) to the zone-boundary point k = (0, 0, 1.5). At their nearest, the two edges' k-points lie 0.12 Å⁻¹ apart. The least direct gap lies at the zone-boundary point k = (0, 0, 1.5). Here k is in the reciprocal axes of the conventional cell.", "In r²SCAN+rVV10, a gap as narrow as this crystal's is often half the real one, or less."], "on_the_method": {"known_error": "On compounds with a large volume per atom in our tests, it missed measured formation enthalpies by 0.06 eV per atom and volumes by 1.7% on average. Its competing phases and elements may have used any of our builds. Put on one zero, their energies agreed within 0.13 meV per atom in nine of ten, but about one magnetic run in fifty ended in another state."}}, "run_times": {"relaxation_and_ground_state": ["The learned potential PET-MAD, first guess at the structure, which DFT may not use (3 atoms): 19 s on 4 vCPUs (Intel Xeon).", "r²SCAN+rVV10 single point, 2 runs (3 atoms): 7 s (500 k-points) and 14 s (108 k-points, spin-polarised) on 4 vCPUs (Intel Xeon).", "r²SCAN+rVV10 relaxation (3 atoms, 242 k-points, 6 steps): 14 s on 4 vCPUs (Intel Xeon).", "r²SCAN+rVV10 single point with band energies, 2 runs (3 atoms, 256 k-points): 7 s (bands at 23 k-points) and 8 s (bands at 156 k-points) on 4 vCPUs (Intel Xeon).", "Together these used 4.6 vCPU-minutes."]}}